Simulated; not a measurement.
{"formula": "BaV13O18", "space_group": "P1", "property": "vacancy", "of": {"defect": "O vacancy", "site": ["O", "1a", 0.4087, 0.4562, 0.7836], "charge": 0}, "method": {"name": "r²SCAN+U (U = 1 eV on V) supercell, relaxed in a fixed cell", "program": "dft", "known_error": ""}, "notes": ["It is in a ferrimagnetic supercell of 128 atoms that repeats every 12.1 Å.", "With a U, the energy of elemental O has a shift that is fitted to measured formation enthalpies.", "In the compound the chemical potential of O is at most its element's, and wherever it is lower, the vacancy costs less by as much.", "Only the neutral defect was calculated, though in a crystal with a gap a charged one may cost less.", "An element's sites are numbered in the order in which the structure lists them.", "The remaining notes are on the crystal's structure and ground state.", "In our tests on oxides, the gap in r²SCAN with a U missed measured ones by 0.5 eV on average, and was about as often too wide as too narrow.", "r²SCAN+U can choose the wrong magnetic order, or give one to a crystal that really has none.", "With a U, an order of the d orbitals can distort a crystal far more than it really does."], "caution": "Some of these results are doubtful; see the notes after them.", "values": {"formation_energy_with_its_atom_put_in_its_element_eV": 5.61, "element_as": "O₂'s fitted energy", "change_of_net_moment_muB": 0.0}, "structure": {"cell": {"a": 7.206, "b": 7.786, "c": 7.819, "alpha": 110.62, "beta": 108, "gamma": 107.72}, "sites": [["Ba", "1a", 0, 0, 0], ["V", "1a", 0.0746, 0.5135, 0.1892], ["V", "1a", 0.1265, 0.1902, 0.678], ["V", "1a", 0.2408, 0.5767, 0.6336], ["V", "1a", 0.3344, 0.9506, 0.5731], ["V", "1a", 0.4005, 0.631, 0.0529], ["V", "1a", 0.4381, 0.3217, 0.5113], ["V", "1a", 0.4989, 0.0068, 0.9941], ["V", "1a", 0.5611, 0.6787, 0.4844], ["V", "1a", 0.6002, 0.3536, 0.9406], ["V", "1a", 0.6676, 0.0577, 0.4292], ["V", "1a", 0.767, 0.4247, 0.3628], ["V", "1a", 0.8735, 0.802, 0.3085], ["V", "1a", 0.9229, 0.4865, 0.8047], ["O", "1a", 0.051, 0.6692, 0.4514], ["O", "1a", 0.1141, 0.3775, 0.9379], ["O", "1a", 0.1628, 0.0626, 0.4215], ["O", "1a", 0.226, 0.7314, 0.8949], ["O", "1a", 0.2608, 0.4354, 0.375], ["O", "1a", 0.3097, 0.0968, 0.835], ["O", "1a", 0.3834, 0.7845, 0.3258], ["O", "1a", 0.4087, 0.4562, 0.7836], ["O", "1a", 0.4994, 0.8294, 0.7223], ["O", "1a", 0.503, 0.1729, 0.2738], ["O", "1a", 0.5882, 0.5374, 0.2093], ["O", "1a", 0.6197, 0.2158, 0.6671], ["O", "1a", 0.6652, 0.8996, 0.1633], ["O", "1a", 0.7423, 0.5656, 0.6186], ["O", "1a", 0.7855, 0.2624, 0.1064], ["O", "1a", 0.827, 0.9378, 0.566], ["O", "1a", 0.8821, 0.6208, 0.0478], ["O", "1a", 0.9563, 0.3324, 0.5471]], "relaxed_in": "r²SCAN+U (U = 1 eV on V)", "starting_structure": "a measured one from the Crystallography Open Database"}, "ground_state": {"method": "r²SCAN+U", "program": "dft", "energy_above_hull_meV_per_atom": 2, "magnetic_order": "ferrimagnetic", "kind_of_order_is_decided_in_this_method": false}, "notes_on_the_results": {"notes": ["Of the sites that DFT relaxed, the cheapest is O8.", "Relaxing moves the nearest atoms: 5 V by 0.07 Å inwards on average.", "The crystal's gap in r²SCAN+U is 0.62 eV, and the vacancy leaves no level deep in it, and no free electrons or holes. Its filled levels lie in the valence band or near it, so any electrons that it frees lie that low, which doesn't rule out a deep donor.", "Taken as a simple anion's, the vacancy frees two electrons. A U can hold them on single atoms, so relaxations were started with them on chosen atoms, and with none chosen. In the lowest, no single atom with a U takes up much of them. Every start ended in that state. Other placements may be lower.", "A learned potential (PET-OMat) gave DFT its first guesses, and found no other low minimum by pushing the atoms around this vacancy. Also relaxed: O12, 0.14 eV higher (its largest move is V's 0.14 Å); O11, 0.15 eV higher (its largest move is O's 0.13 Å); O7, 0.17 eV higher (its largest move is V's 0.06 Å); O1, 0.21 eV higher; O9, 0.25 eV higher; O18, 0.26 eV higher; O5, 0.27 eV higher; O17, 0.28 eV higher; O3, 0.29 eV higher; O16, 0.31 eV higher; O4, 0.31 eV higher; O2, 0.34 eV higher; and 5 more.", "The remaining notes are on the crystal's structure and ground state.", "Its volume ends 7% larger than in the measured structure from which it began, which is beyond the usual error.", "The crystal's relaxation began in space group R-3 with 32 atoms in the primitive cell, and didn't keep that symmetry.", "The magnetic order is undecided, since the runs disagree on how the lowest states rank."]}, "run_times": {"this_property": ["The learned potential PET-OMat, relaxations of a supercell with a vacancy (127 atoms, 18 defect positions): 5.2 min on 16 vCPUs (AMD EPYC).", "r²SCAN+U relaxation in a fixed cell, 59 runs (8 k-points, spin-polarised): from 6.2 min (128 atoms, 6 steps) to 27 min (127 atoms, 17 steps) on 16 vCPUs (AMD EPYC), summing to 11 h.", "r²SCAN+U single point, 4 runs (spin-polarised): from 34 s (32 atoms, 32 k-points) to 9.0 min (127 atoms, 3×3×3 k-mesh) on 16 vCPUs (AMD EPYC), summing to 19 min.", "Together these used 186 vCPU-hours.", "Its runs, timed or not, include those on the perfect crystal, but not any shared ones behind its element's energy."]}}